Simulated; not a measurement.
{"reaction": "InH2(SiMe3) → InH + SiHMe3", "what": "Reductive elimination of H–SiMe3 from dihydrido(trimethylsilyl)indium, in the gas", "ligands": {"SiMe3": "trimethylsilyl"}, "about": "Each species is calculated as one uncharged molecule in vacuum, in its lowest form found, whatever its form in a real solid, liquid or vapour. Molecules are chosen to fill series, and some have never been made.", "series": ["Reductive elimination of H–SiMe3 from MH2(SiMe3), in the gas", "Reductive elimination of H–X from InH2X, in the gas"], "method": {"program": "The DFT code, in Gaussian basis sets, with all electrons and scalar relativity (X2C).", "structures": "Shapes, conformers and spins were searched with the learned potential OrbMol-v2. The lowest few of each spin were then relaxed in PBE0-D3(BJ), which also gave the harmonic vibrations. That used x2c-TZVPPall on C and H, and the energies' basis on other atoms.", "energies": "Single points on those structures, each with a search for lower electronic states, in x2c-TZVPPall (quadruple zeta from K on) with added diffuse functions, and with no counterpoise correction. Open shells are unrestricted, and so is a singlet where that lowers it. Each species has the spin that is lowest in ωB97M-V, which is the main method. ωB97M(2) is a double hybrid.", "CCSD(T)": "On restricted Hartree–Fock orbitals, in x2c-TZVPPall, plus MP2's change on going to x2c-QZVPPall with added diffuse functions. Hf to Hg instead have cc-pwCVTZ-PP and cc-pwCVQZ-PP, with core potentials. The valence is correlated, with any shells just under it, and the rest is frozen. It isn't extrapolated to a complete basis.", "thermal_terms": "An ideal gas at 1 bar, of rigid rotors with PBE0-D3(BJ)'s unscaled harmonic vibrations. The entropy of modes under about 100 cm⁻¹ is damped by Grimme's formula. Only one conformer counts, so entropies and free energies of floppy molecules are rough. All the methods share these terms, and the spin–orbit shift.", "charges_and_bond_orders": "Intrinsic charges and spin populations come from the DFT code's own form of intrinsic atomic orbitals, and bond orders are Wiberg–Mayer indices in similar orbitals.", "spin_orbit_coupling": "Its shift is that of self-consistent two-component PBE0, in a triple-zeta basis with spin–orbit core potentials on heavy atoms. A light degenerate radical has its first-order lowering instead, and a free F, Cl or Br atom has its hydride's shift plus that lowering (an atom's from the DFT code's built-in PBE atom)."}, "check_against_measurements": "This reaction counts as unchecked, as the check had too few cases like it. On 16 measured enthalpies of reductive elimination (of H2, CH4, SiH4 or a halogen, mostly from groups 13 and 14), ωB97M-V is off by a mean of 11 kJ/mol (3.7%), and passes the marks that were set beforehand.", "check_of_the_search": "Of 139 random reactions that were searched again, with 2.5 times the effort and other random starts, 0 of 263 species and 2 of 32 saddles came out over 4 kJ/mol lower. The largest fall in a barrier was 41 kJ/mol (13%). The reaction enthalpies moved by a mean of 0.1 kJ/mol (0.04%). That leaves out 1 whose repeat hadn't ended.", "products_less_reactants": {"enthalpy_at_298_K_kJ_per_mol": {"ωB97M-V": 13.6, "PBE0-D3(BJ)": 20.9, "r²SCAN-D4": 20.2, "ωB97M(2)": 9.9, "CCSD(T)": 0.5}, "agreement": "The 5 values leave its sign open, as at least one is within 4 kJ/mol of zero. They span 20 kJ/mol, or 150% of ωB97M-V's.", "its_parts_kJ_per_mol": {"ωB97M-V electronic energy": 14.3, "spin–orbit shift": 0.4, "PBE0-D3(BJ) zero-point energy": -0.8, "heating to 298 K": -0.3}, "PBE0-D3(BJ)_entropy_at_298_K_J_per_mol_K": 108, "ωB97M-V_Gibbs_energy_at_1_bar_kJ_per_mol": {"298 K": -19, "500 K": -42, "700 K": -64}, "D3(BJ)_dispersion's_part_of_PBE0's_value_kJ_per_mol": 8.6}, "barrier": {"path": "One step, in the reactant's spin, in which a hydrogen moves from the centre to the ligand, which leaves. No other mechanism was searched, and one may be faster.", "search": "It's the lowest found in 16 tries with the learned potential OrbMol-v2, refined in PBE0-D3(BJ). It was followed downhill to both sides in PBE0-D3(BJ) too.", "check_against_measurements": "This reaction counts as unchecked, as the check had too few cases like it. A check on 9 measured activation energies (of β-hydride elimination from alkyls of B, Al and Ga, and of the decay of SiH4, Si2H6 and GeH4) missed its marks, as only 5 gave a saddle in PBE0. With ωB97M-V added for such saddles, 9 of the same cases give one, and ωB97M-V is off by a mean of 10 kJ/mol (6.3%), and most on Si2H6, whose saddle lies under its products. Its changes between like molecules are 83% off, and too few are clear for a verdict.", "from_the_separate_reactants_to_the_saddle_without_tunnelling": {"enthalpy_at_298_K_kJ_per_mol": {"ωB97M-V": 126.7, "PBE0-D3(BJ)": 118.9, "r²SCAN-D4": 112.6, "ωB97M(2)": 127.2, "CCSD(T)": 118.7}, "agreement": "The 5 values agree on its sign. They span 15 kJ/mol, or 11% of ωB97M-V's.", "its_parts_kJ_per_mol": {"ωB97M-V electronic energy": 130.8, "spin–orbit shift": 0.1, "PBE0-D3(BJ) zero-point energy": -1.5, "heating to 298 K": -2.6}, "PBE0-D3(BJ)_entropy_at_298_K_J_per_mol_K": -26, "ωB97M-V_Gibbs_energy_at_1_bar_kJ_per_mol": {"298 K": 134, "500 K": 139, "700 K": 145}, "D3(BJ)_dispersion's_part_of_PBE0's_value_kJ_per_mol": -1.6}, "saddle_in_PBE0-D3(BJ)": {"imaginary_wavenumber_cm⁻¹": 440, "breaking": [{"bond": "In–H", "length_Å": 1.952, "order": 0.66}, {"bond": "In–Si", "length_Å": 2.575, "order": 0.76}], "forming": [{"bond": "Si–H", "length_Å": 1.978, "order": 0.25}], "moving_hydrogen's_intrinsic_charge_e": -0.18, "centre's_intrinsic_charge_e": 0.18, "atoms_Å": "In 0.000 0.000 0.000; H -0.829 -0.951 1.179; H -0.557 -0.980 -1.593; C 1.683 1.904 -2.579; Si 0.553 0.394 -2.484; C 1.535 -1.039 -3.188; C -0.991 0.834 -3.452; H 2.604 1.738 -2.017; H 1.192 2.786 -2.163; H 1.947 2.115 -3.621; H 2.288 -1.393 -2.480; H 0.890 -1.878 -3.447; H 2.066 -0.703 -4.083; H -0.699 1.343 -4.375; H -1.631 1.520 -2.893; H -1.575 -0.052 -3.700"}}, "rates": {"method": "Transition-state theory for this one path, with no tunnelling or recrossing. It's capped where the step or its reverse would outrun the collisions of hard spheres 5 Å across. It's the forward rate alone, in the high-pressure limit, so a small molecule at a reactor's pressure can be far slower, and a surface far faster. The rates aren't checked against measurements, and an error of 10 kJ/mol changes one 8-fold at 300 °C. The methods share their entropies, whose error can be tenfold too, and isn't in the spread.", "200 °C": {"log10_of_the_rate_per_s": {"ωB97M-V": -2.3, "PBE0-D3(BJ)": -1.5, "r²SCAN-D4": -0.8, "ωB97M(2)": -2.4, "CCSD(T)": -1.4}, "spread_across_methods_in_powers_of_ten": 1.6, "in_ωB97M-V": {"set_by": "the saddle", "ΔH_kJ_per_mol": 125, "log10_of_the_prefactor_of_exp(−ΔH/RT)_per_s": 11.5}}, "300 °C": {"log10_of_the_rate_per_s": {"ωB97M-V": 0.2, "PBE0-D3(BJ)": 0.9, "r²SCAN-D4": 1.5, "ωB97M(2)": 0.2, "CCSD(T)": 0.9}, "spread_across_methods_in_powers_of_ten": 1.3, "in_ωB97M-V": {"set_by": "the saddle", "ΔH_kJ_per_mol": 124, "log10_of_the_prefactor_of_exp(−ΔH/RT)_per_s": 11.5}}, "400 °C": {"log10_of_the_rate_per_s": {"ωB97M-V": 2.0, "PBE0-D3(BJ)": 2.6, "r²SCAN-D4": 3.1, "ωB97M(2)": 1.9, "CCSD(T)": 2.6}, "spread_across_methods_in_powers_of_ten": 1.1, "in_ωB97M-V": {"set_by": "the saddle", "ΔH_kJ_per_mol": 124, "log10_of_the_prefactor_of_exp(−ΔH/RT)_per_s": 11.6}}}, "species": [{"species": "InH2(SiMe3)", "name": "dihydrido(trimethylsilyl)indium", "formula": "C3H11InSi", "spin": "singlet", "starts_relaxed": {"by the learned potential": 24, "by DFT, until clearly higher": 1}, "in_PBE0-D3(BJ)": {"bonds_to_the_centre": [{"ligand": "H", "count": 2, "distances_Å": {"In–H": 1.741}, "bond_order": 0.93, "relaxed_force_constant_N_per_m": 175, "ligand's_intrinsic_charge_e": -0.18}, {"ligand": "SiMe3", "count": 1, "distances_Å": {"In–Si": 2.589}, "bond_order": 0.92, "relaxed_force_constant_N_per_m": 115, "ligand's_intrinsic_charge_e": -0.01}], "angles_degrees": {"H–In–H": [114], "H–In–Si": [122, 124]}, "centre's_charge_e": {"intrinsic": 0.38, "Bader": 0.81}, "dipole_moment_D": 1.62, "highest_filled_level_eV": -6.63, "orbital_gap_eV": 4.76, "zero_point_energy_kJ_per_mol": 321.1, "entropy_at_298_K_J_per_mol_K": 431, "strongest_harmonic_infrared_bands_[cm⁻¹,km/mol]": [[461, 91], [615, 208], [631, 100], [861, 247], [1754, 677]], "atoms_Å": "In 0.000 0.000 0.000; H -0.568 -1.538 0.586; H 0.089 1.240 1.217; C 1.639 1.951 -2.699; Si 0.623 0.383 -2.484; C 1.607 -1.078 -3.145; C -0.957 0.546 -3.497; H 2.581 1.894 -2.150; H 1.097 2.827 -2.338; H 1.875 2.111 -3.755; H 2.555 -1.197 -2.615; H 1.048 -2.010 -3.044; H 1.833 -0.932 -4.205; H -0.707 0.693 -4.552; H -1.558 1.399 -3.176; H -1.576 -0.351 -3.423"}}, {"species": "InH", "name": "indium monohydride", "formula": "HIn", "spin": "singlet", "spins_tried": ["singlet", "triplet"], "starts_relaxed": {"by the learned potential": 14, "by DFT, until clearly higher": 2}, "in_PBE0-D3(BJ)": {"bonds_to_the_centre": [{"ligand": "H", "count": 1, "distances_Å": {"In–H": 1.851}, "bond_order": 0.94, "relaxed_force_constant_N_per_m": 124, "ligand's_intrinsic_charge_e": -0.24}], "centre's_charge_e": {"intrinsic": 0.24, "Bader": 0.5}, "dipole_moment_D": 0.8, "highest_filled_level_eV": -5.7, "orbital_gap_eV": 3.95, "zero_point_energy_kJ_per_mol": 8.7, "entropy_at_298_K_J_per_mol_K": 208, "strongest_harmonic_infrared_bands_[cm⁻¹,km/mol]": [[1454, 933]], "atoms_Å": "In 0.000 0.000 0.000; H -0.971 0.899 1.295"}}, {"species": "SiHMe3", "name": "trimethylsilane", "formula": "C3H10Si", "smiles": "C[SiH](C)C", "spin": "singlet"}], "run_times": ["search over shapes, conformers and spins, with the learned potential OrbMol-v2, 3 runs (2 to 16 atoms): 8 to 50 s each on 4 vCPUs (AMD EPYC).", "PBE0-D3(BJ) relaxations and vibrations, in the DFT code (16 atoms): 130 s on 8 vCPUs (AMD EPYC).", "single points in four functionals, with PBE0's charges and bond orders, in the DFT code, 2 runs (16 atoms): 100 to 164 s each on 8 vCPUs (AMD EPYC).", "PBE0-D3(BJ) relaxations and vibrations, in the DFT code, 2 runs (2 to 14 atoms): 22 to 30 s each on 4 vCPUs (AMD EPYC).", "single points in four functionals, with PBE0's charges and bond orders, in the DFT code, 2 runs (2 to 14 atoms): 29 to 44 s each on 4 vCPUs (AMD EPYC).", "PBE0 single points without and with spin–orbit coupling, in the DFT code, 4 runs (2 to 16 atoms): 4 to 15 s each on 4 vCPUs (AMD EPYC).", "CCSD(T) in a triple-zeta basis, and MP2 in a quadruple-zeta one, in the DFT code, 3 runs (14 to 16 atoms): 29 to 105 s each on 16 vCPUs (AMD EPYC, Intel Xeon).", "CCSD(T) in a triple-zeta basis, and MP2 in a quadruple-zeta one, in the DFT code (2 atoms): 6 s on 4 vCPUs (AMD EPYC).", "search for the saddle point, with the learned potential OrbMol-v2 (16 atoms): 197 s on 4 vCPUs (AMD EPYC).", "PBE0-D3(BJ) saddle search and vibrations, in the DFT code (16 atoms): 269 s on 8 vCPUs (AMD EPYC)."]}